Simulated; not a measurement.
{"series": "Sn through openings in monolayer 1H-MoS₂", "what_changes": "the opening", "about": "These values are gathered from the members' own records, and the series may have further members that aren't given here. A pair of members is compared in the methods that have both. The methods disagree on it if two put it in opposite orders, each by more than any stated margin, and it's otherwise too close to tell if one is within that margin. Signs are counted likewise. A percentage is null where the mean size is within the margin. Agreement between methods doesn't show that they're right.", "quantities": [{"quantity": "the barrier for one neutral atom to pass through, from where it lands on the upper face (0 where it falls into the opening; a low one can hide a deep trap, as it leaves out the energy to get away), in eV", "methods_and_checks": ["Plane-wave PAW DFT in our DFT code, on a neutral, free-standing sheet. r²SCAN+rVV10 (in TaS₂ and NbS₂, rev-vdW-DF2) relaxed the minima and paths, which the learned potential PET-MAD-S 1.6 proposed, and the other functionals are single points at its structures. The barriers are unchecked, as we found no measured one for a metal's passage through a known opening. Against related measurements, mostly on supported sheets or bulk crystals, r²SCAN+rVV10 missed two of our marks. Taking a top under the free atom's energy plus 0.3 eV as passable, it gave 4 of 5 reported outcomes (3 of them inferred with DFT's help), but not the only one that was blocked, Au at bilayer silica. For K on graphene it gave a binding 46% (0.46 eV) stronger, and a height just over 7% lower, than those on graphite, against marks of 25% and 7%. It met our marks on 6 bond lengths in graphene's holes (1.2% off on average; 4 are EXAFS fits of N-doped carbon powders) and on adatoms' sites and magnetism (5 of 6 right, but not Co's site). The search can miss a lower path or minimum. A second one, with other random starts and twice the effort, moved 5 of 58 random cases' barriers by over 0.1 eV: one down by 0.4 eV (53%), and four up by 8 to 14%. Another learned potential led DFT to a barrier over 0.1 eV lower in 2 of 27 (by 4 to 5%), and to such a deeper minimum in 1 of 28 (by 7% of its binding). Cells about twice as large moved 10 barriers by 0.05 eV on average (1.5% of their mean, but 45% of the smallest), and their binding energies by up to 7%, though the cases that depend most on the k-mesh weren't among them. In 4 cases VASP, on the same structures, differed by up to 0.02 eV in the barrier (at most 8%) and up to 0.13 eV in the binding energy (29% of that one)."], "members": [{"member": "Nb in place of one Mo", "r²SCAN+rVV10": 6.74, "HSE06+rVV10": 6.26, "rev-vdW-DF2": 6.75, "RPBE": 6.98}, {"member": "O in place of both S atoms of one column", "note": "In r²SCAN+rVV10 the cell's moment is 2 μB at the upper landing and 0 at the top, so the barrier assumes that the spin changes freely on the way.", "r²SCAN+rVV10": 5.54, "HSE06+rVV10": 4.75, "rev-vdW-DF2": 5.44, "RPBE": 5.69}, {"member": "O in place of one S of the upper face", "note": "In r²SCAN+rVV10 the cell's moment is 2 μB at the upper landing and 0 at the top, so the barrier assumes that the spin changes freely on the way.", "r²SCAN+rVV10": 5.94, "HSE06+rVV10": 5.3, "rev-vdW-DF2": 5.94, "RPBE": 5.97}, {"member": "Re in place of one Mo", "note": "A trap lies on the path, out of which the atom has to climb about 5.6 eV in r²SCAN+rVV10, more than the barrier from above.", "r²SCAN+rVV10": 5.13, "HSE06+rVV10": 4.34, "rev-vdW-DF2": 5.23, "RPBE": 5.59}, {"member": "a 21.8° tilt boundary of pentagons and heptagons, with Mo–Mo bonds", "r²SCAN+rVV10": 2.87, "HSE06+rVV10": 2.53, "rev-vdW-DF2": 2.94, "RPBE": 3.18}, {"member": "a 21.8° tilt boundary of pentagons and heptagons, with S–S bonds", "note": "In r²SCAN+rVV10 the cell's moment is 2 μB at the upper landing and 0 at the top, so the barrier assumes that the spin changes freely on the way. The top is a crossing of two electronic states, and not a smooth saddle. Other functionals would put that crossing elsewhere, so their single points there are probably too low.", "r²SCAN+rVV10": 1.81, "HSE06+rVV10": 1.62, "rev-vdW-DF2": 1.85, "RPBE": 1.97}, {"member": "no defect", "note": "In r²SCAN+rVV10 the cell's moment is 2 μB at the upper landing and 0 at the top, so the barrier assumes that the spin changes freely on the way.", "r²SCAN+rVV10": 6.22, "HSE06+rVV10": 5.64, "rev-vdW-DF2": 6.2, "RPBE": 6.56}, {"member": "one Mo vacancy", "note": "A trap lies on the path, out of which the atom has to climb about 2.0 eV in r²SCAN+rVV10, more than the barrier from above. In r²SCAN+rVV10 the opening holds the atom 4.5 eV more tightly than the perfect sheet does, so getting away costs more than passing.", "r²SCAN+rVV10": 0.71, "HSE06+rVV10": 0.51, "rev-vdW-DF2": 0.67, "RPBE": 0.79}, {"member": "one S vacancy in the upper face", "note": "In r²SCAN+rVV10 the cell's moment is 2 μB at the upper landing and 0 at the top, so the barrier assumes that the spin changes freely on the way.", "r²SCAN+rVV10": 7.13, "HSE06+rVV10": 6.92, "rev-vdW-DF2": 7.15, "RPBE": 7.17}, {"member": "two S vacancies, one in each face and as close as they can be", "note": "In r²SCAN+rVV10 the cell's moment is 2 μB at the upper landing and 0 at the top, so the barrier assumes that the spin changes freely on the way.", "r²SCAN+rVV10": 3.72, "HSE06+rVV10": 3.27, "rev-vdW-DF2": 3.72, "RPBE": 4.02}, {"member": "two neighbouring S vacancies in the upper face", "note": "In r²SCAN+rVV10 the cell's moment is 2 μB at the upper landing and 0 at the top, so the barrier assumes that the spin changes freely on the way.", "r²SCAN+rVV10": 5.21, "HSE06+rVV10": 5.35, "rev-vdW-DF2": 5.1, "RPBE": 5.05}, {"member": "a vacancy of one Mo and three of its S neighbours (cut from the upper face)", "note": "In r²SCAN+rVV10 the opening holds the atom 2.1 eV more tightly than the perfect sheet does, so getting away costs more than passing.", "r²SCAN+rVV10": 0.47, "HSE06+rVV10": 0.38, "rev-vdW-DF2": 0.48, "RPBE": 0.53}, {"member": "two neighbouring empty S columns", "r²SCAN+rVV10": 2.46, "HSE06+rVV10": 1.84, "rev-vdW-DF2": 2.6, "RPBE": 2.96}, {"member": "three empty S columns about one ring", "note": "In r²SCAN+rVV10 the opening holds the atom 3.4 eV more tightly than the perfect sheet does, so getting away costs more than passing.", "HSE06+rVV10": 1.2, "rev-vdW-DF2": 2.21, "RPBE": 2.78}, {"member": "a vacancy of one Mo and all its six S neighbours", "note": "From above the atom relaxes as far as it does from below, so no barrier was found on the way in. What holds it back is the depth of its minimum. In r²SCAN+rVV10 the opening holds the atom 6.3 eV more tightly than the perfect sheet does, so getting away costs more than passing. ", "r²SCAN+rVV10": 0.0}]}, {"quantity": "the atom's binding energy in the deepest minimum that was found at the opening with the sheet's atoms in their places, from the free atom (positive where it binds), in eV", "methods_and_checks": ["Plane-wave PAW DFT in our DFT code, on a neutral, free-standing sheet. r²SCAN+rVV10 (in TaS₂ and NbS₂, rev-vdW-DF2) relaxed the minima and paths, which the learned potential PET-MAD-S 1.6 proposed, and the other functionals are single points at its structures. The barriers are unchecked, as we found no measured one for a metal's passage through a known opening. Against related measurements, mostly on supported sheets or bulk crystals, r²SCAN+rVV10 missed two of our marks. Taking a top under the free atom's energy plus 0.3 eV as passable, it gave 4 of 5 reported outcomes (3 of them inferred with DFT's help), but not the only one that was blocked, Au at bilayer silica. For K on graphene it gave a binding 46% (0.46 eV) stronger, and a height just over 7% lower, than those on graphite, against marks of 25% and 7%. It met our marks on 6 bond lengths in graphene's holes (1.2% off on average; 4 are EXAFS fits of N-doped carbon powders) and on adatoms' sites and magnetism (5 of 6 right, but not Co's site). The search can miss a lower path or minimum. A second one, with other random starts and twice the effort, moved 5 of 58 random cases' barriers by over 0.1 eV: one down by 0.4 eV (53%), and four up by 8 to 14%. Another learned potential led DFT to a barrier over 0.1 eV lower in 2 of 27 (by 4 to 5%), and to such a deeper minimum in 1 of 28 (by 7% of its binding). Cells about twice as large moved 10 barriers by 0.05 eV on average (1.5% of their mean, but 45% of the smallest), and their binding energies by up to 7%, though the cases that depend most on the k-mesh weren't among them. In 4 cases VASP, on the same structures, differed by up to 0.02 eV in the barrier (at most 8%) and up to 0.13 eV in the binding energy (29% of that one)."], "members": [{"member": "Nb in place of one Mo", "r²SCAN+rVV10": 2.66, "HSE06+rVV10": 2.86, "rev-vdW-DF2": 2.67, "RPBE": 2.01}, {"member": "O in place of both S atoms of one column", "r²SCAN+rVV10": 1.4, "HSE06+rVV10": 1.35, "rev-vdW-DF2": 1.42, "RPBE": 0.65}, {"member": "O in place of one S of the upper face", "r²SCAN+rVV10": 1.37, "HSE06+rVV10": 1.32, "rev-vdW-DF2": 1.41, "RPBE": 0.62}, {"member": "Re in place of one Mo", "note": "In r²SCAN+rVV10 a minimum with an atom of the sheet out of its place lies 0.39 eV deeper.", "r²SCAN+rVV10": 1.24, "HSE06+rVV10": 1.2, "rev-vdW-DF2": 1.3, "RPBE": 0.71}, {"member": "a 21.8° tilt boundary of pentagons and heptagons, with Mo–Mo bonds", "r²SCAN+rVV10": 3.54, "HSE06+rVV10": 3.98, "rev-vdW-DF2": 3.4, "RPBE": 2.6}, {"member": "a 21.8° tilt boundary of pentagons and heptagons, with S–S bonds", "note": "The top is a crossing of two electronic states, and not a smooth saddle. Other functionals would put that crossing elsewhere, so their single points there are probably too low.", "r²SCAN+rVV10": 2.57, "HSE06+rVV10": 2.82, "rev-vdW-DF2": 2.53, "RPBE": 1.74}, {"member": "no defect", "r²SCAN+rVV10": 1.19, "HSE06+rVV10": 1.15, "rev-vdW-DF2": 1.21, "RPBE": 0.63}, {"member": "one Mo vacancy", "r²SCAN+rVV10": 5.73, "HSE06+rVV10": 6.67, "rev-vdW-DF2": 5.07, "RPBE": 4.23}, {"member": "one S vacancy in the upper face", "r²SCAN+rVV10": 3.44, "HSE06+rVV10": 3.82, "rev-vdW-DF2": 3.33, "RPBE": 2.5}, {"member": "two S vacancies, one in each face and as close as they can be", "r²SCAN+rVV10": 3.1, "HSE06+rVV10": 3.47, "rev-vdW-DF2": 3.02, "RPBE": 2.2}, {"member": "two neighbouring S vacancies in the upper face", "r²SCAN+rVV10": 3.41, "HSE06+rVV10": 3.79, "rev-vdW-DF2": 3.32, "RPBE": 2.5}, {"member": "a vacancy of one Mo and three of its S neighbours (cut from the upper face)", "r²SCAN+rVV10": 3.33, "HSE06+rVV10": 3.42, "rev-vdW-DF2": 3.35, "RPBE": 2.58}, {"member": "two neighbouring empty S columns", "note": "In r²SCAN+rVV10 a minimum with an atom of the sheet out of its place lies 0.37 eV deeper.", "r²SCAN+rVV10": 3.6, "HSE06+rVV10": 3.99, "rev-vdW-DF2": 3.54, "RPBE": 2.71}, {"member": "three empty S columns about one ring", "r²SCAN+rVV10": 4.59, "HSE06+rVV10": 4.64, "rev-vdW-DF2": 4.75, "RPBE": 3.96}, {"member": "a vacancy of one Mo and all its six S neighbours", "r²SCAN+rVV10": 7.54, "HSE06+rVV10": 7.75, "rev-vdW-DF2": 7.45, "RPBE": 6.6}], "agreement": {"margin": 0.1, "all methods": {"on_each_member's_sign": {"agree": 15, "disagree": 0}, "on_each_pair's_order": {"agree": 90, "disagree": 0, "too_close_to_tell": 15}}, "HSE06+rVV10 against r²SCAN+rVV10": {"on_each_member's_sign": {"agree": 15, "disagree": 0}, "on_each_pair's_order": {"agree": 97, "disagree": 0, "too_close_to_tell": 8}, "mean_difference": 0.235, "mean_absolute_difference_as_percent_of_the_mean_size": 8.0, "mean_absolute_difference_in_changes_between_members_as_percent_of_their_mean_size": 15.1}, "rev-vdW-DF2 against r²SCAN+rVV10": {"on_each_member's_sign": {"agree": 15, "disagree": 0}, "on_each_pair's_order": {"agree": 95, "disagree": 0, "too_close_to_tell": 10}, "mean_difference": -0.0627, "mean_absolute_difference_as_percent_of_the_mean_size": 3.3, "mean_absolute_difference_in_changes_between_members_as_percent_of_their_mean_size": 8.6}, "RPBE against r²SCAN+rVV10": {"on_each_member's_sign": {"agree": 15, "disagree": 0}, "on_each_pair's_order": {"agree": 91, "disagree": 0, "too_close_to_tell": 14}, "mean_difference": -0.831, "mean_absolute_difference_as_percent_of_the_mean_size": 25.6, "mean_absolute_difference_in_changes_between_members_as_percent_of_their_mean_size": 12.6}}}]}